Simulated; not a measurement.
{"step": "SiBr3Cl* → SiBr3* + Cl*", "face": "tetragonal WSi₂(112)", "about": "Part of a network of reactions for the thermal atomic layer deposition of WSi2 on itself. The slab was cut from the crystal at rev-vdW-DF2's lattice (a = 3.226, c = 7.858 Å), and is 8.4 Å thick, with its lowest 57% of atoms held and Si outermost. In rev-vdW-DF2 it had the lowest surface energy of 19 endings of 9 low-index faces that aren't polar, each in its smallest cell, at chemical potentials midway between those of the film's equilibria with its two neighbouring solids. In rev-vdW-DF2's tests of this slab with Cl, CO and an adatom, a finer k-mesh than the energies' moved an energy of adsorption by up to 0.005 eV (0.3%), a wider cell (where the site was the same) by 0.04 eV (2.4%), and more held layers by 0.09 eV (5.5%), where the percentages are of those energies' mean size. Its outer atoms shift off their symmetric places, in patterns that lie within 0.02 eV a cell of one another. The film is taken to be this form of the crystal, though it may grow in another, or be amorphous.", "method": "Plane-wave PAW DFT in our DFT code. rev-vdW-DF2 made the structures and vibrations, from starts that learned potentials proposed, and r²SCAN+rVV10, optB88-vdW and RPBE are single points on those structures. optB88-vdW is close kin to rev-vdW-DF2, so their agreement shows little, and RPBE has no dispersion, so it binds large fragments too weakly. A star marks what is adsorbed. Each fragment is alone in its cell on a clean face, where a film that grows is crowded and rough. Energies are electronic, with no zero-point energy unless they say so. The slab is W24Si60, with its lowest 48 atoms held, in a cell of 1.24 nm² by 27.5 Å, with a dipole correction. Its k-mesh is 2×2 shifted for structures and 3×3 for energies, which are extrapolated from a Gaussian smearing of 0.2 eV. Each energy had a search for lower electronic states. rev-vdW-DF2's also tested for a magnet, and the other methods have spin only where it found one. Wavenumbers are with the slab held still, so by the reduced mass the stretch of a bond to one of its atoms is too low, by up to about half where that atom is much the lighter. Reactants and products are each at their lowest found, and apart, from runs that aren't among those timed here. For a metal complex that any cycle doses, a whole silane, H2, O2, O3 and N2O, that is only among the forms in which it lands from the gas. Free molecules and solids were relaxed in rev-vdW-DF2 too, in cells and meshes of their own, and each method has one cutoff for them and the slab. Atoms count as bonded within 1.22 times the sum of their covalent radii plus 0.1 Å, and hollows of different stacking aren't told apart.", "search": "The learned potential PET-MAD began 18 scans and 40 guesses with the bonds half made, and refined the lowest, which it also tried at 24 other places. Another learned potential climbed from 32 copies of the lowest tops. DFT tried 3 of the lowest paths, and a lower one may exist. Moves between sites and conformers are taken to be faster than the step. One calculator jumped between all these structures, which is the likely cause of any warning on its trajectory's energy.", "known_errors": ["Against 15 barriers of small molecules on Ru, Rh, Ir and NiAl, derived from measurements (three are those of functionals that match molecular beams, one of them RPBE), the mean absolute error was 0.41 eV (46% of the mean size) in rev-vdW-DF2, 0.50 (55%) in r²SCAN+rVV10, 0.35 (39%) in optB88-vdW and 0.16 (18%) in RPBE. On average rev-vdW-DF2 put the 7 from the gas 0.56 eV (77%) too low, the 5 splittings on the surface 0.29 eV (31%) too low and the 3 recombinations 0.28 eV (22%) too high. In rev-vdW-DF2, 29 differences between them of over 0.2 eV (0.87 on average) were 58% off, and 86% had the right sign. So rev-vdW-DF2 missed our pass mark (0.2 eV and 25%, with differences under 50% off and 85% right in sign). RPBE met it. Trends between faces are barely tested. No measured case had a halogen, a precursor or a large ligand, or was on Mo or a silicide.", "A random 162 steps were searched again on PET-MAD alone, about three times as hard and from another seed. In rev-vdW-DF2 its top was over 0.1 eV lower (about 14% of a typical barrier) in 24, and that much higher in 11. Only 10 of the lower ones were converged saddles that lead to the products, and those were at most 0.5 eV lower.", "As a test of the program alone, VASP made r²SCAN+rVV10 single points on the same structures for 1099 steps of smaller fragments without spin. Its barriers differed from our DFT code's by a mean 0.004 eV (0.6% of their mean size), and by at most 0.03."], "outcome": "The top is a saddle that was converged on DFT's forces, with a negative curvature along its mode. DFT relaxations from its two sides gave the structures before and after it. Those could stop at 0.05 eV/Å, so either may be a shelf and no true minimum.", "top_above_the_reactants_eV": {"r²SCAN+rVV10": 0.83, "optB88-vdW": 0.61, "RPBE": 0.72}, "top_above_the_free_molecule_eV": {"r²SCAN+rVV10": 0.29, "optB88-vdW": -0.03, "RPBE": 1.0, "signs": "too near zero to tell"}, "reaction_energy_eV": {"rev-vdW-DF2": -1.6, "r²SCAN+rVV10": -1.74, "optB88-vdW": -1.6, "RPBE": -1.53, "range": "0.21 eV, 13% of their mean size (0.14 eV without RPBE)", "signs": "agree"}, "rates": {"about": "By transition-state theory, at kT/h over the highest in free energy of the top and the two sides, with no tunnelling, diffusion or count of equivalent paths. Where two fragments meet, a constant is per site, and is to be multiplied by both coverages. The adsorbate's atoms vibrate harmonically on a rigid slab, with imaginary modes and those under 50 cm⁻¹ raised to that, which understates the entropy of what is loosely bound.", "°C": [200, 300, 400], "forward": {"rev-vdW-DF2_zero_point_change_to_the_top_eV": -0.04, "rev-vdW-DF2_prefactor_over_the_top_at_300_°C_per_s": "1.6e+13", "log10_rate_constant_per_s": {"rev-vdW-DF2": [7.2, 8.3, 9.1], "r²SCAN+rVV10": [4.8, 6.3, 7.4], "optB88-vdW": [7.2, 8.3, 9.1], "RPBE": [5.9, 7.2, 8.2], "range": [2.4, 2.0, 1.7], "range_without_RPBE": [2.4, 2.0, 1.7]}}, "backward": {"rev-vdW-DF2_zero_point_change_to_the_top_eV": -0.03, "rev-vdW-DF2_prefactor_over_the_top_at_300_°C_per_s": "1.2e+13", "log10_rate_constant_per_s": {"rev-vdW-DF2": [-10.1, -6.0, -3.1], "r²SCAN+rVV10": [-13.9, -9.2, -5.8], "optB88-vdW": [-10.1, -6.1, -3.2], "RPBE": [-10.6, -6.4, -3.5], "range": [3.8, 3.2, 2.7], "range_without_RPBE": [3.8, 3.2, 2.7]}}, "from_the_gas": {"about": "Of an ideal gas that is trapped at every collision, and then either leaves or takes this step, on 15 sites a nm².", "collisions_per_site_and_s_at_10_Pa": [4600.0, 4200.0, 3900.0], "log10_chance_per_collision": {"rev-vdW-DF2": [-4.9, -4.5, -4.2], "r²SCAN+rVV10": [-7.1, -6.4, -5.8], "optB88-vdW": [-3.7, -3.5, -3.4], "RPBE": [-14.6, -12.6, -11.1], "range": [10.9, 9.1, 7.7], "range_without_RPBE": [3.4, 2.9, 2.4]}}}, "in_rev-vdW-DF2": {"apart": {"SiBr3Cl*": "no bond to the slab", "SiBr3*": "Si to 1 Si", "Cl*": "Cl to 1 Si"}, "along_the_path": {"before": {"eV_against_the_top_on_the_structures_mesh": -0.57, "parting_Cl1–Si2_Å": 2.05, "bonded": "no bond to the slab"}, "top": {"eV_against_the_top_on_the_structures_mesh": 0.0, "parting_Cl1–Si2_Å": 2.57, "bonded": "Cl to 1 Si"}, "after": {"eV_against_the_top_on_the_structures_mesh": -1.38, "parting_Cl1–Si2_Å": 3.62, "bonded": "Cl to 1 Si; Br to 1 Si (×2)"}}, "at_the_top": {"bonds_to_the_slab_Å": {"Cl1–Si(s)": [2.26]}, "own_bonds_Å": {"Cl1–Si2": 2.57, "Si2–Br3": 2.29, "Si2–Br4": 2.29, "Si2–Br5": 2.26}, "bader_charge_e": -0.61, "bader_charges_e": {"Cl1": -0.64, "Si2": 1.77, "Br3": -0.58, "Br4": -0.59, "Br5": -0.57}, "work_function_eV": {"clean": 4.63, "with_it": 4.91}, "largest_move_of_a_slab_atom_Å": 0.1, "wavenumbers_cm-1": "116i 11 17 24 26 37 41 80 89 94 124 182 282 379 411", "structure_Å": "Cl1 0.00 0.00 2.27; Si2 -1.90 -1.15 3.57; Br3 -1.72 -3.36 3.00; Br4 -3.81 -0.34 2.59; Br5 -2.04 -1.02 5.82; Si(s) 0.28 0.02 0.03"}}, "notes": ["SiBr3Cl* is taken as it lands from the gas, with no full bond from its Si to the slab. A form with one may be much lower, and may be the one in which it lands on another face.", "In RPBE the reactant lies above the free molecule at this structure, so that method's rates here mean little."], "run_times": ["a search for a fragment's poses with the learned potential PET-MAD (89 atoms): 274 s on 16 vCPUs (AMD EPYC).", "a search for a step's saddles with the learned potential PET-MAD (89 atoms): 1,480 s on 16 vCPUs (AMD EPYC).", "rev-vdW-DF2 search for a saddle and its ends in our DFT code, with the learned potential PET-MAD choosing the steps (89 atoms): 917 s on 16 vCPUs (AMD EPYC).", "rev-vdW-DF2 relaxation of a slab in our DFT code (84 atoms): 26 s on 16 vCPUs (AMD EPYC).", "rev-vdW-DF2 single point on a slab in our DFT code, with a search for lower electronic states, 3 runs (84 to 89 atoms): 15 to 298 s each on 16 vCPUs (AMD EPYC).", "r²SCAN+rVV10 single point on a slab in our DFT code, with a search for lower electronic states, 2 runs (84 to 89 atoms): 83 to 90 s each on 16 vCPUs (AMD EPYC).", "optB88-vdW single point on a slab in our DFT code, with a search for lower electronic states, 2 runs (84 to 89 atoms): 30 to 44 s each on 16 vCPUs (AMD EPYC).", "RPBE single point on a slab in our DFT code, with a search for lower electronic states, 2 runs (84 to 89 atoms): 30 to 39 s each on 16 vCPUs (AMD EPYC, Intel Xeon).", "searches for saddles and their ends with a learned potential, and not DFT (89 atoms): 21 s on one shared H100.", "rev-vdW-DF2 force constants of an adsorbate by finite differences in our DFT code (89 atoms): 291 s on 16 vCPUs (AMD EPYC)."]}